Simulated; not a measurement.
{"material": "amorphous SiO₂/largely crystalline HfO₂ with an oxide layer of 50% Mg and 50% W, at 3.6×10¹⁴ cations/cm²", "family": "thinner and thicker dipole layers between amorphous silica and largely crystalline hafnia", "design": {"dopant": "Mg", "codopant": "W", "share": 50, "cations": 4}, "added_cations_1e14_per_cm2": {"Mg": 1.81, "W": 1.81}, "method": "Learned potentials made this structure. NEP89 quenched the two films, and PET-MAD relaxed them, and then, with every mass set to 25 u, melted the middle of the stack at 5000 K, held it at 3200 K for 4.5 ps, cooled it to 1400 K in 9 ps and then to 100 K, and relaxed it. r²SCAN at 500 eV (PAW, Γ point, dipole correction) then relaxed it for up to 12 steps, towards 0.12 eV/Å. Atoms tagged 0 stayed where the potentials put them, and those tagged 2 moved as one body. The undoped stacks' and crystalline oxides' values were calculated beforehand in the DFT code, with the same PAW files. A threshold shift is the vacuum step of a blank, which is the same stack with a layer of HfO₂, less this stack's. The blank's layer has as many cations as this one. What HSE06 adds to the blank is taken from a blank with eight. No cell was tested for whether bonds still join the silica to the hafnia.", "check_against_measurements": "At this dose the method failed its check. With La, Al and Y, mean shifts from the blank were 0.165 V off, where predicting no shift gives 0.166, though the three came out in the measured order. From the stack with no layer, which wasn't the check's zero, they were 0.05 V off. The measured values were interpolated or scaled from other doses, and the other elements and quantities are unchecked at this one. Measured with Mg alone, in other stacks: −0.2 V (Ritzenthaler et al., ICICDT 2015) and −0.5 V (Sato et al., VLSI Symposium 2008), both at unknown doses. No measured shift was compared for W.", "limits": "There is no silicon channel, gate metal or fixed charge, and the layer was put at the interface by hand. The potentials have no explicit long-range electrostatics. PET-MAD's energies favour large dipoles more than r²SCAN's do, so it probably exaggerates differences between layers. The slab's free faces can set its gap. The melt's height is fixed by an assumed volume for each oxide, which the added thickness mostly repeats.", "note": "This is one small glass. Its step scatters from glass to glass by 0.6 to 1.2 V, depending on the layer, so only the mean of many is a prediction. A state's shares are as the DFT code divides it among the atoms, and another division would give other shares.", "zero_of_the_shifts": "The blank only adds HfO₂ to HfO₂, which should shift nothing, yet its vacuum step lies 0.21 ± 0.05 V from that of the stack with no layer, for an unknown cause. So the zero of these shifts is unsure by about that much, and those from the blank were mostly more negative than the measured ones.", "threshold_shift_of_all_cells_V": {"mean": -0.209, "standard_error": 0.069, "cells": 128, "mean_from_the_stack_with_no_layer": 0.004}, "r2SCAN": {"vacuum_step_hafnia_less_silica_eV": -1.774, "slab_gap_eV": 3.664, "highest_filled_state_shares": {"O": 0.94, "Si": 0.02, "Hf": 0.03, "W": 0.01, "Mg": 0.0}, "lowest_empty_state_shares": {"O": 0.4, "Si": 0.01, "Hf": 0.03, "W": 0.55, "Mg": 0.0}, "threshold_shift_V": 0.383, "largest_force_left_eV_per_angstrom": 0.715, "dopants": {"Mg": {"effective_coordination_number": 3.96, "oxygen_bond_angstrom": 2.022, "share_of_its_oxygens_on_Si": 0.25, "share_of_its_oxygens_on_Hf": 1.0}, "W": {"effective_coordination_number": 4.48, "oxygen_bond_angstrom": 1.836, "share_of_its_oxygens_on_Si": 0.3, "share_of_its_oxygens_on_Hf": 0.7}}, "Si_O_Si_bridges": 42, "oxygens_on_one_Si": 12, "O_O_bonds": 0}, "structure_from_the_learned_potentials": {"cell_angstrom": [10.5, 10.5, 29.0], "elements": "O O O O O O O O O O Si O O Si O Si O Si Si Si O O Si O Si Si O O O O O O O O O Si Si Si Si O O O O Si Si Si Si O O O O O O Si O Si Si Si O Si Si O O O Si O O O O O O O O O Hf O O Hf O O O O Hf Hf O Hf Hf O O O O O O O Hf Hf Hf O O O Hf O O O O Hf O O O O O Hf Hf O O O O Hf O O O Hf Hf O O Hf Hf O O O Hf O Hf O O Hf Hf O Hf O Hf O O O W O O O O O O W O Mg O Mg", "tags": "111111010110011001101100110001111110100000001100101011010100010101000000212212122222111121121111122112211112221212222211212122112222211111212211111111111111", "positions_angstrom": [[1.763, 6.504, 15.886], [5.001, 5.39, 14.026], [9.024, 9.965, 11.049], [0.774, 0.756, 10.826], [9.944, 3.329, 10.666], [0.311, 6.486, 13.782], [4.453, 9.65, 7.24], [9.338, 10.321, 13.691], [8.537, 1.467, 6.791], [9.958, 5.787, 11.429], [3.921, 5.872, 12.911], [7.376, 3.233, 5.478], [0.946, 4.693, 7.48], [1.788, 3.585, 13.469], [5.596, 0.218, 11.066], [6.876, 3.673, 9.402], [5.668, 2.308, 7.003], [5.674, 9.463, 12.053], [0.829, 2.417, 10.767], [7.638, 4.477, 6.519], [7.675, 4.594, 10.465], [6.974, 2.108, 9.869], [7.037, 1.801, 6.264], [3.736, 7.984, 9.299], [9.845, 9.149, 16.703], [10.228, 10.272, 10.032], [4.227, 7.091, 6.892], [0.634, 2.072, 7.072], [2.06, 8.692, 7.373], [8.371, 5.525, 13.499], [3.463, 7.345, 13.416], [4.326, 6.018, 11.274], [7.087, 9.577, 12.822], [8.196, 2.303, 13.794], [9.047, 7.917, 12.584], [10.15, 5.696, 7.504], [9.521, 6.42, 12.825], [1.544, 3.213, 7.809], [5.978, 0.838, 9.65], [6.539, 0.26, 5.887], [0.088, 8.867, 9.206], [5.784, 6.479, 8.869], [7.687, 3.846, 8.017], [4.573, 2.698, 8.129], [4.192, 8.447, 14.367], [4.866, 7.097, 10.144], [0.469, 8.68, 7.624], [9.09, 5.178, 6.379], [5.677, 8.149, 11.095], [5.279, 3.87, 9.044], [3.22, 8.904, 15.581], [10.352, 9.984, 6.848], [1.702, 2.696, 12.105], [8.64, 9.429, 12.503], [9.738, 0.863, 8.978], [0.259, 6.522, 15.394], [5.798, 6.813, 7.262], [9.301, 4.812, 10.347], [4.536, 1.378, 9.085], [9.944, 0.983, 7.378], [3.575, 8.362, 7.71], [4.595, 9.584, 13.251], [6.461, 5.6, 6.432], [9.837, 5.376, 16.047], [6.073, 9.755, 7.103], [2.853, 8.206, 19.165], [9.519, 5.755, 8.997], [6.605, 8.215, 6.951], [3.15, 3.108, 7.469], [6.627, 10.364, 8.519], [1.504, 2.949, 9.397], [10.481, 7.232, 7.107], [4.66, 1.38, 21.704], [7.156, 6.784, 17.065], [1.158, 8.101, 23.094], [1.155, 9.355, 21.511], [8.366, 9.232, 17.406], [6.407, 5.516, 21.994], [2.61, 2.957, 14.835], [1.16, 6.63, 21.706], [6.406, 4.142, 23.464], [8.154, 9.357, 21.511], [9.907, 5.518, 21.994], [4.66, 2.849, 23.096], [5.572, 7.879, 15.091], [7.033, 3.076, 17.318], [8.016, 9.692, 19.393], [9.793, 5.301, 19.908], [8.157, 6.632, 21.704], [9.946, 0.178, 16.119], [0.633, 9.238, 17.721], [1.161, 4.104, 21.514], [4.366, 6.733, 17.255], [5.069, 9.766, 17.813], [7.881, 6.396, 18.88], [0.75, 8.356, 19.548], [2.715, 7.679, 17.095], [2.909, 1.702, 23.521], [2.907, 4.143, 23.472], [0.07, 2.905, 18.996], [4.647, 1.153, 18.731], [9.903, 1.703, 23.521], [2.91, 6.953, 23.522], [8.04, 4.369, 18.257], [2.646, 4.867, 13.007], [5.725, 5.846, 15.882], [7.088, 4.222, 15.641], [6.407, 9.393, 23.469], [8.158, 1.385, 21.695], [4.658, 6.632, 21.702], [3.341, 2.786, 18.738], [9.905, 0.267, 21.995], [10.15, 1.26, 18.072], [6.406, 6.951, 23.521], [9.908, 6.953, 23.52], [4.664, 9.356, 21.509], [4.655, 4.104, 21.513], [2.907, 0.267, 21.994], [1.042, 6.664, 18.489], [9.279, 7.91, 19.483], [1.157, 1.38, 21.711], [4.69, 4.351, 19.249], [4.659, 8.101, 23.093], [1.544, 1.497, 17.024], [2.908, 9.394, 23.463], [8.158, 2.851, 23.09], [4.729, 8.811, 19.52], [6.231, 0.076, 19.917], [8.158, 4.109, 21.508], [6.412, 1.7, 23.518], [8.157, 8.102, 23.095], [9.906, 4.145, 23.465], [6.41, 0.264, 21.993], [3.375, 0.135, 19.842], [6.668, 8.078, 19.388], [8.955, 4.133, 14.758], [1.139, 4.753, 19.138], [7.063, 0.331, 15.548], [1.158, 2.853, 23.098], [5.261, 4.336, 17.301], [2.908, 5.515, 21.998], [9.903, 9.394, 23.466], [9.994, 10.478, 19.746], [1.95, 4.21, 17.277], [2.767, 2.696, 16.681], [8.197, 1.412, 18.465], [5.934, 2.686, 19.113], [0.282, 3.69, 14.006], [4.377, 1.766, 16.732], [9.987, 7.953, 15.697], [6.307, 5.502, 19.873], [8.544, 0.989, 14.922], [8.956, 2.394, 16.224], [8.805, 3.44, 19.782], [2.956, 5.274, 19.887], [6.453, 8.801, 16.608]]}, "structure_after_r2SCAN": {"cell_angstrom": [10.5, 10.5, 29.0], "elements": "O O O O O O O O O O Si O O Si O Si O Si Si Si O O Si O Si Si O O O O O O O O O Si Si Si Si O O O O Si Si Si Si O O O O O O Si O Si Si Si O Si Si O O O Si O O O O O O O O O Hf O O Hf O O O O Hf Hf O Hf Hf O O O O O O O Hf Hf Hf O O O Hf O O O O Hf O O O O O Hf Hf O O O O Hf O O O Hf Hf O O Hf Hf O O O Hf O Hf O O Hf Hf O Hf O Hf O O O W O O O O O O W O Mg O Mg", "tags": "111111010110011001101100110001111110100000001100101011010100010101000000212212122222111121121111122112211112221212222211212122112222211111212211111111111111", "positions_angstrom": [[2.056, 6.527, 15.676], [5.011, 5.398, 13.807], [8.845, 9.876, 10.864], [0.644, 0.759, 10.888], [9.961, 3.405, 10.696], [0.355, 6.265, 13.786], [4.453, 9.65, 7.24], [9.191, 10.703, 13.319], [8.537, 1.467, 6.791], [9.824, 5.904, 11.439], [3.88, 5.903, 12.764], [7.376, 3.233, 5.478], [0.946, 4.693, 7.48], [1.863, 3.61, 13.381], [5.762, 0.2, 11.097], [6.876, 3.673, 9.402], [5.668, 2.308, 7.003], [5.722, 9.396, 12.025], [0.798, 2.422, 10.758], [7.638, 4.477, 6.519], [7.653, 4.608, 10.465], [6.975, 2.111, 9.855], [7.037, 1.801, 6.264], [3.736, 7.984, 9.299], [9.958, 9.386, 16.362], [10.169, 10.253, 10.022], [4.227, 7.091, 6.892], [0.634, 2.072, 7.072], [2.06, 8.692, 7.373], [8.336, 5.942, 13.608], [3.459, 7.39, 13.264], [4.282, 5.989, 11.155], [7.131, 9.209, 12.824], [8.392, 2.796, 13.567], [9.605, 8.216, 12.705], [10.15, 5.696, 7.504], [9.583, 6.615, 12.839], [1.544, 3.213, 7.809], [5.978, 0.838, 9.65], [6.539, 0.26, 5.887], [0.088, 8.867, 9.206], [5.784, 6.479, 8.869], [7.687, 3.846, 8.017], [4.573, 2.698, 8.129], [4.145, 8.481, 14.255], [4.855, 7.085, 10.098], [0.469, 8.68, 7.624], [9.09, 5.178, 6.379], [5.663, 8.112, 11.053], [5.279, 3.87, 9.044], [3.198, 8.941, 15.474], [10.352, 9.984, 6.848], [1.73, 2.685, 12.055], [8.656, 9.474, 12.393], [9.738, 0.863, 8.978], [0.506, 6.626, 15.365], [5.798, 6.813, 7.262], [9.27, 4.861, 10.363], [4.536, 1.378, 9.085], [9.944, 0.983, 7.378], [3.575, 8.362, 7.71], [4.625, 9.624, 13.19], [6.461, 5.6, 6.432], [10.047, 5.588, 16.172], [6.073, 9.755, 7.103], [2.928, 8.41, 18.956], [9.519, 5.755, 8.997], [6.605, 8.215, 6.951], [3.15, 3.108, 7.469], [6.627, 10.364, 8.519], [1.504, 2.949, 9.397], [10.481, 7.232, 7.107], [4.706, 1.618, 21.358], [7.264, 6.82, 16.742], [1.204, 8.34, 22.747], [1.201, 9.593, 21.164], [8.442, 9.358, 16.99], [6.453, 5.755, 21.647], [2.847, 3.055, 14.63], [1.206, 6.868, 21.359], [6.452, 4.38, 23.117], [8.2, 9.595, 21.164], [9.953, 5.757, 21.647], [4.706, 3.088, 22.749], [5.476, 7.854, 15.015], [7.081, 3.075, 17.026], [8.116, 9.908, 19.01], [9.814, 5.53, 19.531], [8.203, 6.871, 21.357], [10.01, 0.387, 15.72], [0.629, 9.659, 17.48], [1.207, 4.342, 21.167], [4.541, 6.64, 17.458], [5.106, 9.812, 17.549], [8.01, 6.513, 18.558], [0.828, 8.668, 19.234], [2.92, 7.657, 17.009], [2.955, 1.94, 23.175], [2.953, 4.381, 23.125], [0.112, 3.108, 18.683], [4.704, 1.319, 18.547], [9.949, 1.942, 23.174], [2.955, 7.192, 23.175], [8.012, 4.458, 17.962], [2.586, 4.944, 12.853], [5.84, 5.803, 15.584], [7.232, 4.316, 15.432], [6.453, 9.632, 23.122], [8.204, 1.623, 21.348], [4.704, 6.87, 21.356], [3.458, 2.98, 18.497], [9.951, 0.505, 21.648], [10.278, 1.469, 17.702], [6.452, 7.189, 23.174], [9.953, 7.191, 23.173], [4.71, 9.594, 21.162], [4.701, 4.343, 21.166], [2.953, 0.506, 21.647], [1.154, 6.945, 18.138], [9.397, 8.131, 19.139], [1.203, 1.618, 21.364], [4.722, 4.702, 18.765], [4.705, 8.339, 22.747], [1.656, 1.73, 16.761], [2.954, 9.632, 23.116], [8.204, 3.09, 22.743], [4.868, 8.895, 19.24], [6.291, 0.238, 19.583], [8.204, 4.347, 21.161], [6.458, 1.938, 23.172], [8.203, 8.34, 22.748], [9.952, 4.383, 23.118], [6.456, 0.503, 21.646], [3.331, 0.357, 19.549], [6.813, 8.247, 18.978], [9.168, 4.483, 14.726], [1.168, 4.97, 18.775], [7.101, 1.002, 15.288], [1.204, 3.091, 22.751], [5.121, 4.268, 16.763], [2.954, 5.753, 21.652], [9.948, 9.633, 23.119], [10.031, 10.739, 19.469], [2.112, 4.393, 17.032], [2.972, 2.866, 16.48], [8.248, 1.46, 18.09], [5.989, 2.929, 18.784], [0.403, 3.666, 14.039], [4.462, 1.758, 16.557], [10.354, 8.133, 15.494], [6.362, 5.722, 19.53], [8.66, 1.411, 14.62], [9.197, 2.666, 16.046], [8.851, 3.612, 19.471], [2.972, 5.475, 19.552], [6.511, 8.726, 16.472]]}, "run_times": ["melt and quench of 2 cells with the learned potential PET-MAD, 64 runs (156 atoms): 2,168 to 6,032 s each on 4 vCPUs (AMD EPYC, Intel Xeon).", "r²SCAN relaxation, 128 runs (156 atoms): 76 to 901 s each on 16 vCPUs (AMD EPYC, Intel Xeon).", "HSE06 single point, 4 runs (156 atoms): 387 to 695 s each on 16 vCPUs (AMD EPYC)."]}